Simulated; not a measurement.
{"series": "Capture at the (-2/-3) level of defects on a site of Ti in tetragonal SrTiO₃", "what_changes": "the atom that is put in", "about": "These values are gathered from the members' own records, and the series may have further members that aren't given here. A pair of members is compared in the methods that have both. The methods disagree on it if two put it in opposite orders, each by more than any stated margin, and it's otherwise too close to tell if one is within that margin. Signs are counted likewise. A percentage is null where the mean size is within the margin. Agreement between methods doesn't show that they're right.", "quantities": [{"quantity": "the level above the valence band, in eV", "methods_and_checks": ["DFT, in supercells of 120 to 224 sites, with the screened hybrid HSE06, r²SCAN with 1/ε∞ of exact exchange (DD-r²SCAN), the middle-range hybrid HISS and plain r²SCAN. Each has its own band edges and its own curves, along the line between the two charges' minima. A small v is a vacancy. HSE06's levels passed their lab check, missing 55 measured ones, mostly in Si, Ge and GaN, by 0.13 eV on average (10% of the gap), while HISS's and r²SCAN's failed it. HSE06's differences within a host missed by 0.14 eV, nearly their own mean size, its only three in oxides were about 0.4 eV too shallow, and no gate oxide or silicon nitride was checked."], "members": [{"member": "v_Ti", "note": "-2 is never the stable charge. -3 is never the stable charge. Its own record has further notes.", "HSE06": 1.53, "DD-r²SCAN": 1.49, "HISS": 1.99, "r²SCAN": 0.56}, {"member": "Ag_Ti", "note": "Its own record has further notes.", "HSE06": 2.16, "DD-r²SCAN": 2.44, "HISS": 2.7}, {"member": "Au_Ti", "note": "-2 is never the stable charge. Its own record has further notes.", "HSE06": 2.28, "DD-r²SCAN": 2.51}], "agreement": {"margin": 0.03, "all methods": {"on_each_member's_sign": {"agree": 3, "disagree": 0}, "on_each_pair's_order": {"agree": 3, "disagree": 0}}, "DD-r²SCAN against HSE06": {"on_each_member's_sign": {"agree": 3, "disagree": 0}, "on_each_pair's_order": {"agree": 3, "disagree": 0}, "mean_difference": 0.157, "mean_absolute_difference_as_percent_of_the_mean_size": 9.2, "mean_absolute_difference_in_changes_between_members_as_percent_of_their_mean_size": 42.7}, "HISS against HSE06": {"on_each_member's_sign": {"agree": 2, "disagree": 0}, "on_each_pair's_order": {"agree": 1, "disagree": 0}, "mean_difference": 0.5, "mean_absolute_difference_as_percent_of_the_mean_size": 27.1, "mean_absolute_difference_in_changes_between_members_as_percent_of_their_mean_size": 12.7}}}, {"quantity": "the mean of the two charges' relaxation energies, in eV", "methods_and_checks": ["DFT, in supercells of 120 to 224 sites, with the screened hybrid HSE06, r²SCAN with 1/ε∞ of exact exchange (DD-r²SCAN), the middle-range hybrid HISS and plain r²SCAN. Each has its own band edges and its own curves, along the line between the two charges' minima. A small v is a vacancy. These missed their lab check: 20 in HSE06, mostly in GaN, were too large by 0.17 eV on average (53% of their mean), as an offset and not a factor, though changes within a host were good to 28%."], "members": [{"member": "v_Ti", "note": "-2 is never the stable charge. -3 is never the stable charge. Its own record has further notes. HSE06's, DD-r²SCAN's, HISS's and r²SCAN's rest on an extended curve. In HSE06, DD-r²SCAN and r²SCAN the relaxation energy of v_Ti(-2) is from a calculated point that the curves leave out, where the carrier has partly spread.", "HSE06": 3.35, "DD-r²SCAN": 3.36, "HISS": 4.19}, {"member": "Ag_Ti", "note": "Its own record has further notes.", "HSE06": 1.06, "DD-r²SCAN": 1.03, "HISS": 1.16}, {"member": "Au_Ti", "note": "-2 is never the stable charge. Its own record has further notes.", "HSE06": 1.65, "DD-r²SCAN": 1.68}]}, {"quantity": "the classical barrier to capturing an electron, in eV, where the level is in the gap and the curves give one under 2.5", "methods_and_checks": ["DFT, in supercells of 120 to 224 sites, with the screened hybrid HSE06, r²SCAN with 1/ε∞ of exact exchange (DD-r²SCAN), the middle-range hybrid HISS and plain r²SCAN. Each has its own band edges and its own curves, along the line between the two charges' minima. A small v is a vacancy. These missed their lab check: half of 16 in HSE06 were 0.12 to 2.3 eV where the measured activation energy is under 0.09, so a high one doesn't show that the real capture is slow."], "members": [{"member": "v_Ti", "note": "-2 is never the stable charge. -3 is never the stable charge. Its own record has further notes. HSE06's, DD-r²SCAN's, HISS's and r²SCAN's rest on an extended curve."}, {"member": "Ag_Ti", "note": "Its own record has further notes.", "HSE06": 0.01, "DD-r²SCAN": 0.03, "HISS": 0.01}, {"member": "Au_Ti", "note": "-2 is never the stable charge. Its own record has further notes."}]}, {"quantity": "the classical barrier to capturing a hole, in eV, where the level is in the gap and the curves give one under 2.5", "methods_and_checks": ["DFT, in supercells of 120 to 224 sites, with the screened hybrid HSE06, r²SCAN with 1/ε∞ of exact exchange (DD-r²SCAN), the middle-range hybrid HISS and plain r²SCAN. Each has its own band edges and its own curves, along the line between the two charges' minima. A small v is a vacancy. These missed their lab check: half of 16 in HSE06 were 0.12 to 2.3 eV where the measured activation energy is under 0.09, so a high one doesn't show that the real capture is slow."], "members": [{"member": "v_Ti", "note": "-2 is never the stable charge. -3 is never the stable charge. Its own record has further notes. DD-r²SCAN's and r²SCAN's rest on an extended curve."}, {"member": "Ag_Ti", "note": "Its own record has further notes. HSE06's, DD-r²SCAN's and HISS's rest on an extended curve."}, {"member": "Au_Ti", "note": "-2 is never the stable charge. Its own record has further notes."}]}]}